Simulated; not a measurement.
{"material": "amorphous Zr₀.₈Si₀.₂O₂ on Si", "family": "amorphous insulators on silicon, germanium and other cubic channels", "design": {"channel": "Si", "host": "Zr", "guest": "Si", "share": 0.2, "nitrogen": 0}, "what": "one cell of amorphous Zr₀.₈Si₀.₂O₂", "formula": "Zr28O70Si7", "method": "Quenched from the melt with the learned potential PET-MAD, which also gave the vibrations, and relaxed with its cell in r²SCAN (our DFT code). The gap with vibrations is from one snapshot, so its difference from the gap at rest is noisy. A gap is at Γ. It passes over one filled level for every 20 anions, and up to as many empty ones that are spread over fewer than ten atoms. The optical permittivity is from r²SCAN in VASP.", "check_against_measurements": {"summary": "This method failed its check, against internal photoemission from one group on 12 channels and photoemission from seven groups on silicon. Between channels, a change in the insulator's conduction edge over the channel's valence edge was 0.68 eV off (root mean square), where 0.5 was allowed and predicting no change gives 0.70. A change of insulator was 0.69 eV off for electrons, against 0.64, and 0.87 for holes, against 0.92. Without silica, both were about twice as far off as predicting no change. Against internal photoemission, the conduction edges of insulators other than silica lay 0.5 eV too low on silicon, on average, and 0.5 eV too high on germanium. Barriers for holes were 0.7 eV too high on average, and Al₂O₃'s and HfO₂'s on silicon 0.9 to 2.3 eV too high. Nine of the alloy channels weren't compared, SiGe among them. The channel's gap, which the barrier for electrons subtracts, is unchecked, as are the density, the permittivity and the bonds.", "properties": {}}, "caveats": ["By our own rule, a cell is partly crystallised if its cations' strongest Bragg peak is over half a perfect crystal's. Glassy ones have 0.15 to 0.4 of it, and some lie between.", "The hybrid's gaps of these glasses can miss those of real films by about 2 eV either way. Silica's is 9.9 eV against a measured 8.9 (Afanas'ev and Stesmans, 2000)."], "quench_ps": 13.8, "partly_crystallised": false, "density_g_cm3": 4.387, "optical_permittivity_zz": 3.693, "gap_ev": {"r2scan": 4.369, "hse06": 5.448, "dielectric_dependent_pbe0": 6.413, "dielectric_dependent_pbe0_with_vibrations": 6.152}, "cations": {"Si": {"anions_around": 4.0, "median_bond_angstrom": 1.624}, "Zr": {"anions_around": 6.143, "median_bond_angstrom": 2.127}}, "largest_force_left_ev_angstrom": 0.024, "structure_from_learned_potential": {"lattice_angstrom": [[11.348, 0.0, 0.0], [0.0, 11.348, 0.0], [0.0, 0.0, 11.348]], "sites_fractional": [["O", 0.9709, 0.7489, 0.5928], ["Si", 0.1512, 0.1959, 0.3108], ["Zr", 0.7075, 0.9939, 0.1991], ["O", 0.2705, 0.0132, 0.0231], ["Zr", 0.5864, 0.5833, 0.4559], ["Zr", 0.159, 0.8389, 0.4007], ["O", 0.0403, 0.5376, 0.0403], ["O", 0.2642, 0.1897, 0.6482], ["O", 0.3809, 0.4034, 0.7549], ["O", 0.6408, 0.7052, 0.5822], ["O", 0.2212, 0.3015, 0.9901], ["O", 0.337, 0.6968, 0.7481], ["O", 0.8649, 0.1053, 0.8117], ["Zr", 0.9302, 0.5965, 0.4723], ["O", 0.0598, 0.2029, 0.4197], ["Zr", 0.8197, 0.7304, 0.0611], ["Si", 0.0912, 0.7399, 0.6653], ["Zr", 0.011, 0.0042, 0.7883], ["Si", 0.4355, 0.7455, 0.2922], ["Zr", 0.2784, 0.5336, 0.673], ["O", 0.1211, 0.8553, 0.745], ["O", 0.1046, 0.6163, 0.7337], ["O", 0.1298, 0.1388, 0.8391], ["O", 0.413, 0.1536, 0.9175], ["O", 0.6083, 0.24, 0.3343], ["Zr", 0.5719, 0.2127, 0.9933], ["Zr", 0.5178, 0.6993, 0.7338], ["O", 0.9841, 0.0312, 0.6175], ["O", 0.2539, 0.4841, 0.508], ["Zr", 0.289, 0.4764, 0.3402], ["O", 0.111, 0.1056, 0.2051], ["O", 0.65, 0.8289, 0.766], ["O", 0.2059, 0.5439, 0.1946], ["O", 0.4684, 0.8416, 0.6159], ["O", 0.6838, 0.2709, 0.6624], ["Zr", 0.7994, 0.7379, 0.6955], ["O", 0.6255, 0.5554, 0.7563], ["Zr", 0.7227, 0.9916, 0.7756], ["Zr", 0.699, 0.5232, 0.914], ["O", 0.0149, 0.0102, 0.9972], ["O", 0.8966, 0.6357, 0.2057], ["O", 0.2784, 0.1581, 0.3585], ["O", 0.1553, 0.4044, 0.7599], ["Zr", 0.7831, 0.264, 0.8075], ["Zr", 0.2608, 0.2683, 0.7983], ["O", 0.2523, 0.9639, 0.5231], ["O", 0.6922, 0.0358, 0.61], ["O", 0.8463, 0.4311, 0.8583], ["O", 0.9984, 0.2635, 0.064], ["Zr", 0.1419, 0.1312, 0.0182], ["O", 0.7914, 0.8557, 0.5422], ["O", 0.991, 0.7808, 0.0542], ["O", 0.6121, 0.4731, 0.2915], ["O", 0.9237, 0.3054, 0.6813], ["O", 0.8737, 0.8802, 0.7862], ["Zr", 0.1224, 0.4022, 0.0944], ["O", 0.0661, 0.675, 0.3709], ["Zr", 0.3503, 0.1264, 0.5115], ["Zr", 0.6311, 0.1819, 0.5022], ["O", 0.4204, 0.6082, 0.3414], ["O", 0.4773, 0.2565, 0.5647], ["O", 0.8211, 0.1817, 0.4729], ["Zr", 0.0686, 0.6669, 0.1746], ["O", 0.0057, 0.9443, 0.3706], ["O", 0.3221, 0.8147, 0.3395], ["O", 0.3377, 0.9762, 0.7966], ["O", 0.8405, 0.8739, 0.1864], ["O", 0.7229, 0.572, 0.0847], ["O", 0.4124, 0.3642, 0.3123], ["O", 0.7062, 0.9938, 0.3743], ["Si", 0.5454, 0.3455, 0.2634], ["Zr", 0.9817, 0.4678, 0.7336], ["Zr", 0.9452, 0.3066, 0.4978], ["O", 0.7683, 0.2379, 0.9973], ["O", 0.5439, 0.3308, 0.122], ["O", 0.8259, 0.3425, 0.1889], ["O", 0.4554, 0.7556, 0.1498], ["O", 0.6167, 0.3588, 0.8673], ["O", 0.4717, 0.9109, 0.9682], ["O", 0.1634, 0.3331, 0.2625], ["O", 0.6411, 0.1209, 0.8509], ["O", 0.8558, 0.5736, 0.649], ["O", 0.025, 0.4657, 0.5567], ["Zr", 0.3029, 0.8687, 0.666], ["Si", 0.5278, 0.7928, 0.0289], ["Si", 0.8612, 0.2348, 0.1054], ["Zr", 0.7833, 0.4996, 0.2494], ["O", 0.5564, 0.783, 0.3631], ["O", 0.5928, 0.084, 0.1093], ["O", 0.6604, 0.8351, 0.0747], ["O", 0.632, 0.4347, 0.522], ["O", 0.7639, 0.6139, 0.401], ["O", 0.1319, 0.8335, 0.217], ["Zr", 0.8793, 0.0038, 0.4843], ["Si", 0.3766, 0.011, 0.9289], ["O", 0.1959, 0.7423, 0.5642], ["O", 0.8027, 0.6724, 0.8863], ["Zr", 0.5496, 0.3967, 0.6761], ["O", 0.5055, 0.0414, 0.4843], ["Zr", 0.0004, 0.9437, 0.1656], ["Zr", 0.6129, 0.8854, 0.5058], ["O", 0.8519, 0.1038, 0.1699], ["O", 0.458, 0.5621, 0.606], ["O", 0.9012, 0.4369, 0.3815], ["O", 0.5374, 0.6874, 0.9314]]}, "structure_after_r2scan": {"lattice_angstrom": [[11.594, -0.126, -0.078], [-0.126, 11.427, -0.018], [-0.078, -0.018, 11.06]], "sites_fractional": [["O", 0.9702, 0.748, 0.5983], ["Si", 0.1521, 0.1969, 0.315], ["Zr", 0.7076, 0.9936, 0.1976], ["O", 0.2718, 0.0244, 0.0251], ["Zr", 0.5858, 0.5842, 0.4528], ["Zr", 0.1581, 0.8404, 0.3996], ["O", 0.0436, 0.5387, 0.0288], ["O", 0.2689, 0.1897, 0.6468], ["O", 0.3818, 0.4015, 0.7546], ["O", 0.6413, 0.7033, 0.5831], ["O", 0.2179, 0.3025, 0.9916], ["O", 0.3377, 0.6935, 0.7457], ["O", 0.8696, 0.1042, 0.8137], ["Zr", 0.9286, 0.5976, 0.4728], ["O", 0.061, 0.2076, 0.4231], ["Zr", 0.8115, 0.7307, 0.0651], ["Si", 0.0903, 0.74, 0.6707], ["Zr", 0.0132, 0.001, 0.7918], ["Si", 0.4313, 0.745, 0.2938], ["Zr", 0.2811, 0.5318, 0.6735], ["O", 0.1232, 0.8555, 0.7513], ["O", 0.1069, 0.617, 0.7391], ["O", 0.1319, 0.1371, 0.8383], ["O", 0.4159, 0.1592, 0.9131], ["O", 0.6054, 0.2429, 0.3352], ["Zr", 0.5767, 0.2129, 0.9873], ["Zr", 0.518, 0.6974, 0.7358], ["O", 0.9833, 0.0282, 0.6174], ["O", 0.2519, 0.4834, 0.5046], ["Zr", 0.2912, 0.4744, 0.3355], ["O", 0.1083, 0.1043, 0.2095], ["O", 0.6532, 0.8293, 0.7633], ["O", 0.1967, 0.545, 0.1974], ["O", 0.4687, 0.8391, 0.6198], ["O", 0.6891, 0.2723, 0.6544], ["Zr", 0.8001, 0.7368, 0.6962], ["O", 0.6214, 0.5551, 0.7646], ["Zr", 0.7286, 0.9888, 0.7819], ["Zr", 0.7114, 0.5124, 0.9109], ["O", 0.0179, 0.0088, 0.9973], ["O", 0.8959, 0.6269, 0.1994], ["O", 0.2772, 0.1593, 0.3619], ["O", 0.1588, 0.405, 0.7585], ["Zr", 0.7896, 0.2594, 0.8014], ["Zr", 0.2615, 0.2708, 0.7989], ["O", 0.2574, 0.9603, 0.5218], ["O", 0.7032, 0.0331, 0.6113], ["O", 0.8538, 0.4271, 0.8596], ["O", 0.9969, 0.2634, 0.0646], ["Zr", 0.1418, 0.1328, 0.0221], ["O", 0.7919, 0.8527, 0.5397], ["O", 0.979, 0.7814, 0.0537], ["O", 0.61, 0.4721, 0.2897], ["O", 0.9288, 0.3054, 0.6818], ["O", 0.8749, 0.8788, 0.7915], ["Zr", 0.1183, 0.4039, 0.0907], ["O", 0.0583, 0.6795, 0.3685], ["Zr", 0.3563, 0.1236, 0.5141], ["Zr", 0.6357, 0.1753, 0.5007], ["O", 0.4222, 0.6056, 0.3345], ["O", 0.4832, 0.2525, 0.5651], ["O", 0.824, 0.1785, 0.4692], ["Zr", 0.0634, 0.6673, 0.1699], ["O", 0.0053, 0.9431, 0.3704], ["O", 0.3164, 0.8035, 0.3417], ["O", 0.336, 0.9782, 0.795], ["O", 0.8369, 0.8733, 0.1911], ["O", 0.7162, 0.5705, 0.0833], ["O", 0.4123, 0.3631, 0.3095], ["O", 0.7018, 0.996, 0.3759], ["Si", 0.5421, 0.3455, 0.2614], ["Zr", 0.988, 0.4699, 0.737], ["Zr", 0.9441, 0.3066, 0.4961], ["O", 0.7713, 0.2379, 0.9937], ["O", 0.5436, 0.3307, 0.1164], ["O", 0.825, 0.3397, 0.1898], ["O", 0.4512, 0.7648, 0.1499], ["O", 0.6237, 0.3541, 0.8605], ["O", 0.47, 0.9275, 0.9756], ["O", 0.1666, 0.3311, 0.2606], ["O", 0.645, 0.1203, 0.8441], ["O", 0.8579, 0.573, 0.6544], ["O", 0.0239, 0.4703, 0.5569], ["Zr", 0.3053, 0.8626, 0.667], ["Si", 0.5214, 0.806, 0.0288], ["Si", 0.8623, 0.2334, 0.1055], ["Zr", 0.7793, 0.4954, 0.2493], ["O", 0.5497, 0.7844, 0.3679], ["O", 0.6012, 0.0885, 0.1076], ["O", 0.6557, 0.8404, 0.0735], ["O", 0.6322, 0.4418, 0.5256], ["O", 0.7633, 0.6129, 0.3986], ["O", 0.1289, 0.8351, 0.2124], ["Zr", 0.878, 0.0014, 0.483], ["Si", 0.3749, 0.0197, 0.9291], ["O", 0.1897, 0.7438, 0.5652], ["O", 0.7993, 0.6721, 0.8877], ["Zr", 0.5499, 0.393, 0.6749], ["O", 0.5092, 0.0377, 0.4919], ["Zr", 0.9961, 0.942, 0.1684], ["Zr", 0.6136, 0.8844, 0.5133], ["O", 0.8531, 0.1021, 0.1686], ["O", 0.4577, 0.5599, 0.6046], ["O", 0.8958, 0.4378, 0.3832], ["O", 0.5206, 0.7067, 0.926]]}, "run_times": ["r²SCAN and HSE06 on the channel's crystal in our DFT code (8 atoms): 26 s on 16 vCPUs (Intel Xeon).", "melt, quench and vibrations of the glass with PET-MAD, 6 runs (105 atoms): 1,976 to 2,163 s each on 4 vCPUs (AMD EPYC).", "r²SCAN relaxation of the glass in our DFT code, 6 runs (105 atoms): 172 to 545 s each on 16 vCPUs (AMD EPYC, Intel Xeon).", "levels of the glass in our DFT code, once with HSE06 and twice with dielectric-dependent PBE0, 6 runs (105 atoms): 219 to 463 s each on 16 vCPUs (AMD EPYC, Intel Xeon).", "melt and quench of the insulator on the channel with PET-MAD, 10 runs (224 atoms): 562 to 1,239 s each on 16 vCPUs (AMD EPYC, Intel Xeon).", "r²SCAN relaxation of the stack in our DFT code, 10 runs (224 atoms): 140 to 403 s each on 16 vCPUs (AMD EPYC, Intel Xeon)."]}